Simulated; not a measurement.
{"title": "HBr breaking the Si–Si back bond of (*Ge)(*GeH)(*Si)Si(OH), on Si₀.₅Ge₀.₅(100), with OH on each dimer's Si and H on its Ge, on alternate sides of the row, at site 2", "sort": "cleavage of a back bond", "process": "chemical etching, by neutral molecules or atoms in a vacuum, with no ions, light or solvent", "equation": "(*Ge)(*GeH)(*Si)Si(OH) + HBr(g) → (*Ge)(*GeH)SiBr(OH) + *SiH", "notation": "A star marks an atom that is bound to the rest of the solid, a dot a dangling bond, and (g) one molecule or atom in the gas.", "surface": "Si₀.₅Ge₀.₅(100), with OH on each dimer's Si and H on its Ge, on alternate sides of the row.", "molecules": ["HBr, hydrogen bromide"], "series": [{"series": "A molecule breaks one of a surface atom's bonds (the proton's relay: none; the surface: Si₀.₅Ge₀.₅(100), with OH on each dimer's Si and H on its Ge, on alternate sides of the row; the site: 2; the bond: to *Si (a back bond); the atom's end groups: (OH); the atom's bonds to the solid: 3)", "what_changes": "the etchant", "here": "HBr"}, {"series": "A molecule breaks one of a surface atom's bonds (the etchant: HBr; the proton's relay: none; the surface: Si₀.₅Ge₀.₅(100), with OH on each dimer's Si and H on its Ge, on alternate sides of the row; the site: 2; the atom's end groups: (OH); the atom's bonds to the solid: 3; the kind of bond: one to the solid)", "what_changes": "the bond", "here": "to *Si (a back bond)"}, {"series": "A molecule breaks one of a surface atom's bonds (the etchant: HBr; the proton's relay: none; the atom's end groups: (OH); the atom's bonds to the solid: 3; the kind of bond: one to the solid)", "what_changes": "the surface and its site, and where an atom has unlike bonds the one that breaks", "here": "Si₀.₅Ge₀.₅(100), with OH on each dimer's Si and H on its Ge, on alternate sides of the row; site 2; (*Ge)(*GeH)(*Si)Si(OH); bond to *Si (a back bond)"}], "method": {"slab": "The slab was cut from the bulk crystal, with 7 atomic layers and an H-capped back. The lowest 2 layers and their H are held. The best arrangements from annealing with the learned potential PET-MAD-S were at most 0.01 eV lower in DFT. For this record DFT relaxed all but the 32 held atoms of the slab's 84 (Ge₂₈Si₂₈H₂₄O₄), in a periodic cell of 11.07 by 11.07 Å at 90° (1.22 nm²) that is 27.5 Å high. The cell's sides and the held atoms' places were set beforehand, with our DFT code, another plane-wave PAW code.", "dft": "Plane-wave PAW DFT in VASP 6.6.1, with a cutoff of 500 eV, a 2×2 mesh of k-points shifted from Γ by 0.5 and 0.5 of a step, Gaussian smearing of 0.01 eV and a dipole correction. Each gas is one molecule in a box, at the same cutoff. The PAW datasets are VASP's Br_GW, Ge_GW, H_GW, O_GW_new and Si, whose projectors are applied in real space on slabs. Structures were converged on r²SCAN+rVV10's own forces, to 0.03 eV/Å unless a doubt says otherwise, by our optimiser, in which a learned potential only chooses the next point. Each energy is then a single point from a fresh start, with its total moment held at a whole number. Where a closed shell on a slab had orbitals that polarise easily, or a narrow gap, a start with opposed moments was tried too, and a triplet if that won, if the gap was narrow or, in r²SCAN+rVV10, if one atom had filled and empty levels close together. A molecule with a small gap was tried at other total moments. Other methods began from r²SCAN+rVV10's moments, and on a slab kept an open shell's total. The lowest state is given, and that search can miss a lower one. The values in HSE06-D3(BJ), rev-vdW-DF2 and RPBE are such single points on r²SCAN+rVV10's structures, and not those methods' own minima or saddles. RPBE has no dispersion term, so can put a state that dispersion binds, as it does a large adsorbed molecule, far too high. Short launches in RPBE start each run, seed its spins, and print the charges of r²SCAN+rVV10's orbitals, which they then hold still. Their energies and forces, of which VASP can warn, aren't used. HSE06's exact exchange is on VASP's coarser grid (PRECFOCK = Fast), which by an estimate puts about 1% of such cases off by 0.02 to 0.05 eV, or over 10% of a small value.", "search": "Paths were searched with the potential PET-MAD (PET-MAD-S 1.6, learned from r²SCAN without spin), with D3(BJ) added. From 1 choice of reacting atoms it relaxed 151 poses with the bonds half made, tried to climb from 2 of them to saddles, and drove the bonds from 42 other starts, and found 12 paths, repeats included. 4 of the lowest paths were then tried in DFT. Each saddle has a negative curvature in DFT, and was followed down on both sides. A lower path, or another reaction altogether, may exist. Any barrier between the gas and the path's start wasn't searched for in DFT. Beside those counts, a second search from 21 new starts, with another learned potential, offered DFT two further paths. The lowest product was also sought by a second search, from new starts. Adsorbed forms were then sought again, by 114 relaxations on PET-MAD, this time also keeping those in which a proton passes to a base. DFT relaxed none of the new forms. ", "clusters": "A value “on a cluster” is the slab's in HSE06-D3(BJ), plus the named method's less HSE06-D3(BJ)'s on H17BrGe4OSi5, which is cut from each structure around the reacting atoms, with H on its 13 cut bonds. A gas is its own cluster. Those runs are PySCF's, all-electron and scalar-relativistic (X2C), with density fitting and no counterpoise correction. The functionals are in x2c-TZVPPall with added diffuse functions, and the VV10 and rVV10 terms are evaluated on densities that were converged without them. Whatever the cluster leaves out, such as most of a molecule's binding by dispersion, stays the hybrid's. As a test of the cut, the change from r²SCAN+rVV10 to HSE06-D3(BJ) in the barrier differs by 0.03 eV between cluster and slab, or 3% of that value. In six steps of deposition, ωB97M-V's values on a cluster lay a mean 0.07 eV (6%) from its values on the whole slab in our DFT code, mostly binding more, and 0.19 eV (25%) for one adsorption.", "zero_point_terms": "They are harmonic, from the vibrations of 13 atoms at and around the reacting bonds, with all the others held. DFT's are from central differences of 0.03 Å, which soften the turning of an X–H, so that a free H₂'s or HF's reads up to about 200i cm⁻¹. "}, "known_errors": ["Where 17 saddles from the same search were set against experiments, mostly for small molecules on silicon and metals, r²SCAN+rVV10's energy from the gas was off by 0.38 eV on average (70% of their mean size), and too low in 16. Against seven measured activation energies of eliminations from silanes, halodisilanes and germanes in the gas, r²SCAN+rVV10 with zero-point terms was off by 0.18 eV on average (8%), and missed our mark on the changes between like reactions (0.28 eV off, or about 100% of their mean size). On those molecules ωB97M-V (7%) and CCSD(T) (5%) met our marks. The highest step of one atom's removal didn't predict the measured activation energies of eight whole etches of Si and SiO₂, and missed our mark. Three of those, all by halogens or their atoms, had a stage for which no path to a stable product was found, and the other five were off by 0.8 eV on average (about 80%). These checks, and any counts of repeated searches, are from calculations in our DFT code, another code. The quickest 26 of 28 steps that were searched afresh in both codes had the same sort of outcome, though in one a search found only a part of the path. Their r²SCAN+rVV10 barriers and other energies differed by a mean 0.018 eV (under 2%), and by at most 0.05 eV but for two reaction energies (0.13 and 0.28 eV), whose searches probably found different products. The other 2 weren't compared.", "In a random 44 steps with a whole barrier, a harder search from another seed moved that by a mean 0.04 eV (3%), and lowered no highest saddle by over 0.05 eV, but in two it found only a barrier 0.3 or 0.5 eV (5 or 48%) higher. Of eight with a partial or stray path, it lowered one by 1.05 eV (75% of those barriers' mean). Of 11 with no barrier, it gave a saddle in one. ", "Energies are electronic ones, extrapolated to no smearing, with no zero-point, thermal or entropy terms and no spin–orbit coupling. They hold for this slab and coverage, and the slab's size wasn't varied for this case.", "A lower adsorbed form may still lie nearby. "], "doubts": ["The alloy is one random arrangement, with each layer half Ge and every dimer Si–Ge, whereas Ge gathers at a real face."], "reacting_bonds": {"mechanism_searched": "The reacting Si atom gains Br, and the Si atom from which it parts gains H.", "site_and_mechanism": "directly", "bonds_to_form": ["Si49–Br85", "Si42–H86"], "bonds_to_break": ["Br85–H86", "Si49–Si42"]}, "outcome": "Two saddles were found on the path. On the way other bonds change, and later change back (in intermediate 1, Si49–H86 formed). ", "values": [{"quantity": "barrier", "definition": "The energy of saddle 1 less that of the path's start. It's the path's largest rise from a minimum to a later saddle.", "eV": {"r²SCAN+rVV10": 0.99, "HSE06-D3(BJ)": 1.08, "rev-vdW-DF2": 0.94, "RPBE": 1.33, "ωB97M-V on a cluster": 1.19}, "agreement": "The slab's 3 methods with dispersion span 0.14 eV, or 14% of r²SCAN+rVV10's value.", "zero_point_term_to_add_eV": {"r²SCAN+rVV10": -0.05}}, {"quantity": "saddle's energy from the gas", "definition": "The energy of saddle 1 less that of the reactants apart. It's negative where the saddle lies below the gas's level.", "eV": {"r²SCAN+rVV10": 0.53, "HSE06-D3(BJ)": 0.58, "rev-vdW-DF2": 0.48, "RPBE": 1.23, "ωB97M-V on a cluster": 0.74}, "agreement": "The slab's 3 methods with dispersion agree on the sign, and span 0.10 eV, or 19% of r²SCAN+rVV10's value. RPBE, without dispersion, has the same sign as r²SCAN+rVV10.", "zero_point_term_to_add_eV": {"r²SCAN+rVV10": 0.0}}, {"quantity": "reverse barrier", "definition": "The energy of saddle 1 less that of the path's end. It's the largest such rise on the way back from the path's end.", "eV": {"r²SCAN+rVV10": 1.24, "HSE06-D3(BJ)": 1.25, "rev-vdW-DF2": 1.16, "RPBE": 1.34, "ωB97M-V on a cluster": 1.51}, "agreement": "The slab's 3 methods with dispersion span 0.09 eV, or 7% of r²SCAN+rVV10's value.", "zero_point_term_to_add_eV": {"r²SCAN+rVV10": -0.07}}, {"quantity": "adsorption energy", "definition": "The energy of the path's start less that of the reactants apart. It's negative where the gas binds, before it reacts. Only places near the reacting sites were searched.", "eV": {"r²SCAN+rVV10": -0.46, "HSE06-D3(BJ)": -0.5, "rev-vdW-DF2": -0.46, "RPBE": -0.1, "ωB97M-V on a cluster": -0.46}, "agreement": "The slab's 3 methods with dispersion agree on the sign, and span 0.04 eV, or 9% of r²SCAN+rVV10's value. RPBE, without dispersion, has the same sign as r²SCAN+rVV10.", "zero_point_term_to_add_eV": {"r²SCAN+rVV10": 0.05}}, {"quantity": "reaction energy", "definition": "The energy of the path's end less that of the reactants apart. It's negative where the step releases energy. The product is the minimum in which this path ends, and may not be the lowest.", "eV": {"r²SCAN+rVV10": -0.71, "HSE06-D3(BJ)": -0.68, "rev-vdW-DF2": -0.68, "RPBE": -0.1, "ωB97M-V on a cluster": -0.77}, "agreement": "The slab's 3 methods with dispersion agree on the sign, and span 0.03 eV, or 4% of r²SCAN+rVV10's value. RPBE, without dispersion, has the same sign as r²SCAN+rVV10.", "zero_point_term_to_add_eV": {"r²SCAN+rVV10": 0.07}}], "rate_constants": {"about": "log₁₀ of rates in s⁻¹ over one saddle at one site, by harmonic transition-state theory. Each takes its method's energies, and r²SCAN+rVV10's quantum vibrations of the atoms that the zero-point terms cover, with those under 50 cm⁻¹ raised to that. The spread is that of the methods with dispersion. It isn't the whole error, since tunnelling, other paths, anharmonic motion and the other atoms' entropy are left out. None is given where a barrier is too low for the theory, or from a molecule that the method binds by under 3kT. They haven't been checked against measurements, and aren't rates of growth or etching.", "tables": [{"of": "From the gas over saddle 1. It's for a free site and an ideal gas at 1 Torr, and holds while adsorbed molecules mostly desorb again. None is given where they would mostly fill the site.", "rates": [{"celsius": 25, "log10_per_second": {"r²SCAN+rVV10": -6.7, "HSE06-D3(BJ)": -7.5, "rev-vdW-DF2": -5.9, "RPBE": -18.6, "ωB97M-V on a cluster": -10.2}, "spread_in_decades": 4.3}, {"celsius": 250, "log10_per_second": {"r²SCAN+rVV10": -2.9, "HSE06-D3(BJ)": -3.4, "rev-vdW-DF2": -2.5, "RPBE": -9.7, "ωB97M-V on a cluster": -4.9}, "spread_in_decades": 2.4}, {"celsius": 600, "log10_per_second": {"r²SCAN+rVV10": -0.8, "HSE06-D3(BJ)": -1.1, "rev-vdW-DF2": -0.5, "RPBE": -4.8, "ωB97M-V on a cluster": -2.0}, "spread_in_decades": 1.5}]}, {"of": "From the path's start over saddle 1. The molecule can desorb instead, so this doesn't rank gases by how readily they react.", "rates": [{"celsius": 25, "log10_per_second": {"r²SCAN+rVV10": -3.4, "HSE06-D3(BJ)": -4.8, "rev-vdW-DF2": -2.5, "RPBE": null, "ωB97M-V on a cluster": -6.8}, "spread_in_decades": 4.3}, {"celsius": 250, "log10_per_second": {"r²SCAN+rVV10": 3.5, "HSE06-D3(BJ)": 2.7, "rev-vdW-DF2": 4.0, "RPBE": null, "ωB97M-V on a cluster": 1.5}, "spread_in_decades": 2.5}, {"celsius": 600, "log10_per_second": {"r²SCAN+rVV10": 7.2, "HSE06-D3(BJ)": 6.7, "rev-vdW-DF2": 7.5, "RPBE": null, "ωB97M-V on a cluster": 6.0}, "spread_in_decades": 1.5}]}, {"of": "Backwards from the path's end over saddle 1.", "rates": [{"celsius": 25, "log10_per_second": {"r²SCAN+rVV10": -7.2, "HSE06-D3(BJ)": -7.4, "rev-vdW-DF2": -5.7, "RPBE": -8.8, "ωB97M-V on a cluster": -11.7}, "spread_in_decades": 6.0}, {"celsius": 250, "log10_per_second": {"r²SCAN+rVV10": 1.4, "HSE06-D3(BJ)": 1.3, "rev-vdW-DF2": 2.2, "RPBE": 0.5, "ωB97M-V on a cluster": -1.2}, "spread_in_decades": 3.4}, {"celsius": 600, "log10_per_second": {"r²SCAN+rVV10": 6.0, "HSE06-D3(BJ)": 5.9, "rev-vdW-DF2": 6.5, "RPBE": 5.4, "ωB97M-V on a cluster": 4.4}, "spread_in_decades": 2.1}]}]}, "notes": ["A separate search over sites and conformers found no product of this equation alone that lies more than 0.05 eV below this path's."], "states": {"about": "All of these are r²SCAN+rVV10's, unless a key names another method. An atom's number is its place in the cell, and a bonded neighbour is any atom within about 1.3 times the sum of the covalent radii, which at a saddle can be a mere contact. Energies count from the surface before the step, with any arriving gas far away. An imaginary wavenumber is from DFT's curvature along a direction that the optimiser's model gave, so its size is roughly a lower limit. Stiff vibrations are the harmonic ones above 1300 cm⁻¹, of the atoms around the reacting bonds alone. A slab's gap and edges are those of the whole thin slab at its k-points, surface states and underside included, so they aren't the material's own. Those points omit Γ, so they can overstate even the slab's gap, and serve only to compare states. Where a molecule has no bound empty level, its LUMO is a state of its box. The dipole is the whole cell's, and is positive where its positive end is on top. Bader's charges are left out where their basins were doubtful, and on a slab with covalent bonds between like atoms, where their signs can mislead. Hirshfeld's are on another scale, and are usually several times smaller. ", "in_order": [{"state": "the surface before the step", "is": "a minimum", "lengths_Å": {"Si49–Si42": 2.36}, "stiff_vibrations_per_cm": [2059, 2065, 3799], "bonded_neighbours_Å": {"Si42": "Si37 2.36, Si49 2.36, Si34 2.38, Ge50 2.41", "Si49": "O73 1.66, Si42 2.36, Ge41 2.40, Ge52 2.47"}, "hirshfeld_charges_e": {"Si42": -0.01, "Si49": 0.17}, "gap_eV": {"r²SCAN+rVV10": 1.49, "HSE06-D3(BJ)": 1.89}, "band_edges_from_the_vacuum_eV": {"r²SCAN+rVV10": {"highest_filled": -4.73, "lowest_empty": -3.24}, "HSE06-D3(BJ)": {"highest_filled": -4.99, "lowest_empty": -3.1}}, "dipole_e_Å": 0.22}, {"state": "the arriving gas", "is": "a molecule of HBr", "lengths_Å": {"Br85–H86": 1.42}, "stiff_vibrations_per_cm": [2650], "bonded_neighbours_Å": {"Br85": "H86 1.42", "H86": "Br85 1.42"}, "hirshfeld_charges_e": {"Br85": -0.09, "H86": 0.09}, "homo_lumo_gap_eV": {"r²SCAN+rVV10": 6.77, "HSE06-D3(BJ)": 7.31}}, {"state": "the path's start", "is": "a minimum", "energy_eV": -0.46, "lengths_Å": {"Si49–Br85": 4.58, "Si42–H86": 4.75, "Br85–H86": 1.48, "Si49–Si42": 2.37}, "stiff_vibrations_per_cm": [1984, 2074, 2085, 3623], "bonded_neighbours_Å": {"Si42": "Si37 2.36, Si49 2.37, Si34 2.39, Ge50 2.41", "Si49": "O73 1.64, Si42 2.37, Ge41 2.41, Ge52 2.46", "Br85": "H86 1.48", "H86": "Br85 1.48"}, "hirshfeld_charges_e": {"Si42": -0.01, "Si49": 0.18, "Br85": -0.08, "H86": 0.06}, "gap_eV": {"r²SCAN+rVV10": 1.49, "HSE06-D3(BJ)": 1.9}, "dipole_e_Å": 0.02}, {"state": "saddle 1", "is": "a saddle", "energy_eV": 0.53, "lengths_Å": {"Si49–Br85": 3.43, "Si42–H86": 1.67, "Br85–H86": 2.08, "Si49–Si42": 2.74}, "angles_deg": {"H86–Br85–Si49": 25, "Si42–Si49–Br85": 65, "Br85–H86–Si42": 128, "Si49–Si42–H86": 39}, "imaginary_wavenumber_per_cm": 349, "stiff_vibrations_per_cm": [1451, 2097, 2131, 3366], "bonded_neighbours_Å": {"Si42": "H86 1.67, Si37 2.37, Si34 2.40, Si49 2.74, Ge50 2.40", "Si49": "O73 1.63, H86 1.78, Ge41 2.40, Ge52 2.43, Si42 2.74", "Br85": "none", "H86": "Si42 1.67, Si49 1.78"}, "hirshfeld_charges_e": {"Si42": 0.07, "Si49": 0.24, "Br85": -0.2, "H86": -0.04}, "gap_eV": {"r²SCAN+rVV10": 1.55, "HSE06-D3(BJ)": 1.95}, "dipole_e_Å": -0.14}, {"state": "intermediate 1", "is": "a minimum", "energy_eV": 0.35, "lengths_Å": {"Si49–Br85": 3.53, "Si42–H86": 1.6, "Br85–H86": 2.83, "Si49–Si42": 3.18}, "other_bonds_since_the_reactants": "Si49–H86 formed"}, {"state": "saddle 2", "is": "a saddle", "energy_eV": 0.39, "lengths_Å": {"Si49–Br85": 3.11, "Si42–H86": 1.6, "Br85–H86": 2.75, "Si49–Si42": 3.2}, "angles_deg": {"H86–Br85–Si49": 31, "Si42–Si49–Br85": 59, "Br85–H86–Si42": 87, "Si49–Si42–H86": 4}, "stiff_vibrations_per_cm": [1905, 2097, 2123, 3549], "bonded_neighbours_Å": {"Si42": "H86 1.60, Si37 2.36, Si34 2.37, Ge50 2.38", "Si49": "H86 1.61, O73 1.63, Ge41 2.40, Ge52 2.42", "Br85": "none", "H86": "Si42 1.60, Si49 1.61"}, "hirshfeld_charges_e": {"Si42": 0.11, "Si49": 0.27, "Br85": -0.24, "H86": -0.09}, "gap_eV": {"r²SCAN+rVV10": 1.47, "HSE06-D3(BJ)": 1.89}, "dipole_e_Å": -0.05}, {"state": "the path's end", "is": "a minimum", "energy_eV": -0.71, "lengths_Å": {"Si49–Br85": 2.25, "Si42–H86": 1.49, "Br85–H86": 2.79, "Si49–Si42": 3.73}, "stiff_vibrations_per_cm": [2084, 2107, 2146, 3774], "bonded_neighbours_Å": {"Si42": "H86 1.49, Si37 2.34, Si34 2.35, Ge50 2.39", "Si49": "O73 1.67, Br85 2.25, Ge52 2.43, Ge41 2.46", "Br85": "Si49 2.25", "H86": "Si42 1.49"}, "hirshfeld_charges_e": {"Si42": 0.05, "Si49": 0.23, "Br85": -0.08, "H86": -0.1}, "gap_eV": {"r²SCAN+rVV10": 1.68, "HSE06-D3(BJ)": 2.08}, "dipole_e_Å": 0.14}]}, "structures": {"about": "Positions in Å of the reacting groups and the atoms that hold them, with the vacuum along +z. The minima and saddles are r²SCAN+rVV10's. The slab is periodic in its plane, so two bonded atoms may be printed a cell apart.", "the path's start": "Si34 5.54 8.30 12.65; Si37 8.28 5.54 12.38; Ge41 4.23 4.10 13.97; Si42 6.98 6.84 13.87; Si49 6.08 5.08 15.17; Ge50 8.80 7.78 15.14; Ge52 7.78 3.31 15.17; O73 5.75 5.42 16.74; Br85 5.34 8.35 18.29; H86 5.34 9.54 17.42", "saddle 1": "Si34 5.52 8.33 12.68; Si37 8.26 5.50 12.40; Ge41 4.21 4.08 13.93; Si42 7.06 6.92 13.86; Si49 6.08 4.79 15.27; Ge50 8.87 7.80 15.17; Ge52 7.90 3.19 15.12; O73 5.86 4.88 16.88; Br85 5.22 7.86 16.53; H86 6.06 6.56 15.14", "saddle 2": "Si34 5.48 8.34 12.65; Si37 8.28 5.57 12.36; Ge41 4.20 4.03 14.01; Si42 7.09 7.03 13.79; Si49 6.01 4.54 15.49; Ge50 8.85 7.83 15.18; Ge52 7.90 3.07 15.18; O73 5.88 4.68 17.10; Br85 5.00 7.43 16.07; H86 6.67 5.75 14.65", "the path's end": "Si34 5.53 8.37 12.58; Si37 8.27 5.55 12.34; Ge41 4.21 4.02 14.11; Si42 7.01 6.95 13.72; Si49 5.86 4.18 15.93; Ge50 8.76 7.80 15.13; Ge52 7.94 3.12 15.24; O73 5.45 2.97 17.01; Br85 5.79 6.01 17.24; H86 6.12 6.01 14.47"}, "run_times": ["search for the step's paths with the learned potential PET-MAD and D3(BJ) (86 atoms): 3,896 s on 16 vCPUs (AMD EPYC).", "starts for a second search with the learned potential PET-MAD and D3(BJ) (86 atoms): 340 s on 8 vCPUs (AMD EPYC).", "searches for saddles and their ends with a learned potential, and not DFT (86 atoms): 242 s on one shared H100.", "single points on a second search's paths with the learned potential PET-MAD and D3(BJ) (86 atoms): 74 s on 4 vCPUs (AMD EPYC).", "search for the lowest product with the learned potential PET-MAD and D3(BJ) (86 atoms): 346 s on 16 vCPUs (AMD EPYC).", "first guesses at the step's saddles with the learned potential PET-MAD and D3(BJ) (86 atoms): 166 s on 16 vCPUs (Intel Xeon).", "relaxations with a learned potential, and not DFT (86 atoms): 23 s on one shared H100.", "checks of the proposed structures with the learned potential PET-MAD and D3(BJ) (86 atoms): 22 s on 8 vCPUs (AMD EPYC).", "search for adsorbed complexes with the learned potential PET-MAD and D3(BJ) (86 atoms): 529 s on 16 vCPUs (Intel Xeon).", "single points of a molecule or a capped cluster in HSE06-D3(BJ), ωB97M-V, r²SCAN+rVV10, in a triple-zeta basis, in PySCF, 5 runs (26 to 28 atoms): 233 to 415 s each on 16 vCPUs (Intel Xeon).", "single points of a molecule or a capped cluster in HSE06-D3(BJ), ωB97M-V, r²SCAN+rVV10, in a triple-zeta basis, in PySCF (2 atoms): 10 s on 8 vCPUs (AMD EPYC)."]}